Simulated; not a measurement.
{"material": "amorphous Sm₀.₆Ti₀.₄O₁.₇ on GaN", "family": "amorphous insulators on GaN and silicon carbide", "design": {"channel": "GaN", "host": "Sm", "guest": "Ti", "share": 0.4, "nitrogen": 0}, "what": "one periodic stack of amorphous Sm₀.₆Ti₀.₄O₁.₇ and GaN(0001), with two interfaces", "formula": "Ga120Sm24Ti16H18N120O77", "method": "Quenched from the melt with the learned potential PET-MAD, and partly relaxed in r²SCAN (our DFT code) with the channel's inner planes held. The barriers use this stack's line-up, HSE06 edges for the channel, and dielectric-dependent PBE0 edges for the vibrating glass. The channel is two mirrored halves, whose backs are capped with hydrogen and face each other across a gap.", "check_against_measurements": {"summary": "Barriers for holes were compared with 18 photoemission values from three groups, mostly of simple oxides on GaN. A change of insulator within one group's values was 0.63 eV off, against 1.03 eV for predicting no change, but among the metal oxides alone it was hardly better than predicting no change. Barriers for electrons failed the same check (1.6 eV off, no better than no change), and oxynitrides, the interface's own dipole and the other properties are unchecked.", "properties": {"barrier for holes": {"bar": "missed, with an error in a change of 0.63 eV, where 0.5 was allowed and predicting no change gives 1.03", "least_change_taken_as_resolved": "0.65 eV"}}, "failed": {"barrier for electrons": "an error in a change of 1.63 eV, against a bar of 0.50 and 1.60 for predicting no change"}}, "known_limit": "Against 12 measured cases on GaN and SiC, ten of this method's conduction edges were within about 0.8 eV, as often high as low. MgO's was about 3 eV too low, and that of an oxide of Al and Ti 1.5 eV too high. So a change in the barrier for electrons between insulators was no better than predicting none. Where our DFT code holds a lanthanide's 4f shell in the core, it uses pslibrary's PAW files with an added f projector. That projector was set by agreement with VASP, so a repeat in VASP isn't wholly independent.", "caveats": ["The learned potential treated Sm as Y. DFT has Sm with its 4f shell in the core, so the edges leave out any 4f levels.", "By our own rule, a cell is partly crystallised if its cations' strongest Bragg peak is over half a perfect crystal's. Glassy ones have 0.15 to 0.4 of it, and some lie between.", "The hybrid's gaps of these glasses can miss those of real films by about 2 eV either way. Silica's is 9.9 eV against a measured 8.9 (Afanas'ev and Stesmans, 2000), and MgO's barriers on GaN are 2.3 eV for holes and 0.1 for electrons, against a measured 1.2 and 2.8 (Supardan and colleagues, 2019)."], "quench_ps": 13.8, "partly_crystallised": false, "strongest_bragg_peak_of_the_cations": 0.239, "barriers_ev": {"electrons": 1.413, "holes": 0.724}, "r2scan_gap_at_one_k_point_ev": 2.237, "largest_force_left_ev_angstrom": 0.096, "structure_from_learned_potential": {"lattice_angstrom": [[9.567, 5.524, 0.0], [-9.567, 5.524, 0.0], [0.0, 0.0, 45.887]], "sites_fractional": [["Ga", 0.005, 0.4999, 0.6119], ["Ga", 0.1711, 0.8353, 0.6138], ["Ga", 0.0161, 0.0128, 0.6163], ["Ga", 0.17, 0.3388, 0.6088], ["Ga", 0.3414, 0.669, 0.6145], ["Ga", 0.3408, 0.1622, 0.607], ["Ga", 0.4968, 0.4925, 0.6128], ["Ga", 0.6722, 0.8349, 0.6051], ["Ga", 0.5045, 0.0026, 0.61], ["Ga", 0.673, 0.3383, 0.6092], ["Ga", 0.8466, 0.6705, 0.6134], ["Ga", 0.8353, 0.1692, 0.6125], ["N", 0.1744, 0.6692, 0.5991], ["N", 0.3345, 0.9933, 0.596], ["N", 0.1738, 0.1716, 0.5968], ["N", 0.3401, 0.5057, 0.5975], ["N", 0.505, 0.8338, 0.597], ["N", 0.5041, 0.3355, 0.5959], ["N", 0.67, 0.6633, 0.6007], ["N", 0.8424, 0.0023, 0.5994], ["N", 0.6711, 0.1688, 0.5965], ["N", 0.8423, 0.5056, 0.5968], ["N", 0.0068, 0.8422, 0.5994], ["N", 0.0015, 0.3336, 0.597], ["Ga", 0.1679, 0.6673, 0.556], ["Ga", 0.3326, 0.9978, 0.5541], ["Ga", 0.1666, 0.1666, 0.5546], ["Ga", 0.3346, 0.5016, 0.555], ["Ga", 0.4985, 0.8328, 0.5543], ["Ga", 0.5007, 0.334, 0.554], ["Ga", 0.6672, 0.6641, 0.5551], ["Ga", 0.8372, 0.0026, 0.5552], ["Ga", 0.6673, 0.1669, 0.5546], ["Ga", 0.8352, 0.5011, 0.5548], ["Ga", 0.0017, 0.8355, 0.5563], ["Ga", 0.9997, 0.3339, 0.5547], ["N", 0.0, 0.5, 0.5409], ["N", 0.1667, 0.8333, 0.5409], ["N", 0.0, 0.0, 0.5409], ["N", 0.1667, 0.3333, 0.5409], ["N", 0.3333, 0.6667, 0.5409], ["N", 0.3333, 0.1667, 0.5409], ["N", 0.5, 0.5, 0.5409], ["N", 0.6667, 0.8333, 0.5409], ["N", 0.5, 0.0, 0.5409], ["N", 0.6667, 0.3333, 0.5409], ["N", 0.8333, 0.6667, 0.5409], ["N", 0.8333, 0.1667, 0.5409], ["Ga", 0.0, 0.5, 0.4982], ["Ga", 0.1667, 0.8333, 0.4982], ["Ga", 0.0, 0.0, 0.4982], ["Ga", 0.1667, 0.3333, 0.4982], ["Ga", 0.3333, 0.6667, 0.4982], ["Ga", 0.3333, 0.1667, 0.4982], ["Ga", 0.5, 0.5, 0.4982], ["Ga", 0.6667, 0.8333, 0.4982], ["Ga", 0.5, 0.0, 0.4982], ["Ga", 0.6667, 0.3333, 0.4982], ["Ga", 0.8333, 0.6667, 0.4982], ["Ga", 0.8333, 0.1667, 0.4982], ["N", 0.1667, 0.6667, 0.4843], ["N", 0.3333, 1.0, 0.4843], ["N", 0.1667, 0.1667, 0.4843], ["N", 0.3333, 0.5, 0.4843], ["N", 0.5, 0.8333, 0.4843], ["N", 0.5, 0.3333, 0.4843], ["N", 0.6667, 0.6667, 0.4843], ["N", 0.8333, 1.0, 0.4843], ["N", 0.6667, 0.1667, 0.4843], ["N", 0.8333, 0.5, 0.4843], ["N", 0.0, 0.8333, 0.4843], ["N", 1.0, 0.3333, 0.4843], ["Ga", 0.1667, 0.6667, 0.4416], ["Ga", 0.3333, 1.0, 0.4416], ["Ga", 0.1667, 0.1667, 0.4416], ["Ga", 0.3333, 0.5, 0.4416], ["Ga", 0.5, 0.8333, 0.4416], ["Ga", 0.5, 0.3333, 0.4416], ["Ga", 0.6667, 0.6667, 0.4416], ["Ga", 0.8333, 1.0, 0.4416], ["Ga", 0.6667, 0.1667, 0.4416], ["Ga", 0.8333, 0.5, 0.4416], ["Ga", 0.0, 0.8333, 0.4416], ["Ga", 1.0, 0.3333, 0.4416], ["N", 0.0, 0.5, 0.4277], ["N", 0.1667, 0.8333, 0.4277], ["N", 0.0, 0.0, 0.4277], ["N", 0.1667, 0.3333, 0.4277], ["N", 0.3333, 0.6667, 0.4277], ["N", 0.3333, 0.1667, 0.4277], ["N", 0.5, 0.5, 0.4277], ["N", 0.6667, 0.8333, 0.4277], ["N", 0.5, 0.0, 0.4277], ["N", 0.6667, 0.3333, 0.4277], ["N", 0.8333, 0.6667, 0.4277], ["N", 0.8333, 0.1667, 0.4277], ["Ga", 0.0, 0.5, 0.385], ["Ga", 0.1667, 0.8333, 0.385], ["Ga", 0.0, 0.0, 0.385], ["Ga", 0.1667, 0.3333, 0.385], ["Ga", 0.3333, 0.6667, 0.385], ["Ga", 0.3333, 0.1667, 0.385], ["Ga", 0.5, 0.5, 0.385], ["Ga", 0.6667, 0.8333, 0.385], ["Ga", 0.5, 0.0, 0.385], ["Ga", 0.6667, 0.3333, 0.385], ["Ga", 0.8333, 0.6667, 0.385], ["Ga", 0.8333, 0.1667, 0.385], ["N", 0.1667, 0.6667, 0.3711], ["N", 0.3333, 1.0, 0.3711], ["N", 0.1667, 0.1667, 0.3711], ["N", 0.3333, 0.5, 0.3711], ["N", 0.5, 0.8333, 0.3711], ["N", 0.5, 0.3333, 0.3711], ["N", 0.6667, 0.6667, 0.3711], ["N", 0.8333, 1.0, 0.3711], ["N", 0.6667, 0.1667, 0.3711], ["N", 0.8333, 0.5, 0.3711], ["N", 0.0, 0.8333, 0.3711], ["N", 1.0, 0.3333, 0.3711], ["H", 0.3333, 1.0, 0.3489], ["H", 0.1667, 0.1667, 0.3489], ["H", 0.3333, 0.5, 0.3489], ["H", 0.5, 0.8333, 0.3489], ["H", 0.6667, 0.6667, 0.3489], ["H", 0.6667, 0.1667, 0.3489], ["H", 0.8333, 0.5, 0.3489], ["H", 0.0, 0.8333, 0.3489], ["H", 1.0, 0.3333, 0.3489], ["Ga", 0.9972, 0.4984, 0.9998], ["Ga", 0.1538, 0.825, 0.0018], ["Ga", 0.994, 0.9965, 0.9995], ["Ga", 0.1671, 0.3348, 0.9987], ["Ga", 0.3294, 0.6748, 0.9978], ["Ga", 0.323, 0.1524, 0.9994], ["Ga", 0.4942, 0.5023, 0.0001], ["Ga", 0.6627, 0.83, 0.9992], ["Ga", 0.4966, 0.9993, 0.0003], ["Ga", 0.6625, 0.3328, 0.9992], ["Ga", 0.8281, 0.6652, 0.9997], ["Ga", 0.8298, 0.1647, 0.0002], ["N", 0.1609, 0.6634, 0.0146], ["N", 0.3272, 0.9905, 0.0143], ["N", 0.1619, 0.1637, 0.013], ["N", 0.3294, 0.5056, 0.0131], ["N", 0.4991, 0.8339, 0.0135], ["N", 0.4915, 0.329, 0.0124], ["N", 0.6622, 0.6659, 0.014], ["N", 0.8285, 0.9975, 0.0133], ["N", 0.6633, 0.1666, 0.0137], ["N", 0.8292, 0.4989, 0.0134], ["N", 0.9922, 0.8322, 0.015], ["N", 0.997, 0.3296, 0.0134], ["Ga", 0.1664, 0.6659, 0.0567], ["Ga", 0.3328, 0.9989, 0.0568], ["Ga", 0.1661, 0.1665, 0.056], ["Ga", 0.3327, 0.5012, 0.0559], ["Ga", 0.4997, 0.8328, 0.0562], ["Ga", 0.4989, 0.3328, 0.0558], ["Ga", 0.6664, 0.6668, 0.0565], ["Ga", 0.8328, 0.9995, 0.0563], ["Ga", 0.6664, 0.1669, 0.0565], ["Ga", 0.8331, 0.5001, 0.0561], ["Ga", 0.9988, 0.8333, 0.057], ["Ga", 0.0001, 0.3329, 0.0562], ["N", 0.0, 0.5, 0.0705], ["N", 0.1667, 0.8333, 0.0705], ["N", 0.0, 0.0, 0.0705], ["N", 0.1667, 0.3333, 0.0705], ["N", 0.3333, 0.6667, 0.0705], ["N", 0.3333, 0.1667, 0.0705], ["N", 0.5, 0.5, 0.0705], ["N", 0.6667, 0.8333, 0.0705], ["N", 0.5, 0.0, 0.0705], ["N", 0.6667, 0.3333, 0.0705], ["N", 0.8333, 0.6667, 0.0705], ["N", 0.8333, 0.1667, 0.0705], ["Ga", 0.0, 0.5, 0.1132], ["Ga", 0.1667, 0.8333, 0.1132], ["Ga", 0.0, 0.0, 0.1132], ["Ga", 0.1667, 0.3333, 0.1132], ["Ga", 0.3333, 0.6667, 0.1132], ["Ga", 0.3333, 0.1667, 0.1132], ["Ga", 0.5, 0.5, 0.1132], ["Ga", 0.6667, 0.8333, 0.1132], ["Ga", 0.5, 0.0, 0.1132], ["Ga", 0.6667, 0.3333, 0.1132], ["Ga", 0.8333, 0.6667, 0.1132], ["Ga", 0.8333, 0.1667, 0.1132], ["N", 0.1667, 0.6667, 0.1271], ["N", 0.3333, 1.0, 0.1271], ["N", 0.1667, 0.1667, 0.1271], ["N", 0.3333, 0.5, 0.1271], ["N", 0.5, 0.8333, 0.1271], ["N", 0.5, 0.3333, 0.1271], ["N", 0.6667, 0.6667, 0.1271], ["N", 0.8333, 1.0, 0.1271], ["N", 0.6667, 0.1667, 0.1271], ["N", 0.8333, 0.5, 0.1271], ["N", 0.0, 0.8333, 0.1271], ["N", 1.0, 0.3333, 0.1271], ["Ga", 0.1667, 0.6667, 0.1698], ["Ga", 0.3333, 1.0, 0.1698], ["Ga", 0.1667, 0.1667, 0.1698], ["Ga", 0.3333, 0.5, 0.1698], ["Ga", 0.5, 0.8333, 0.1698], ["Ga", 0.5, 0.3333, 0.1698], ["Ga", 0.6667, 0.6667, 0.1698], ["Ga", 0.8333, 1.0, 0.1698], ["Ga", 0.6667, 0.1667, 0.1698], ["Ga", 0.8333, 0.5, 0.1698], ["Ga", 0.0, 0.8333, 0.1698], ["Ga", 1.0, 0.3333, 0.1698], ["N", 0.0, 0.5, 0.1837], ["N", 0.1667, 0.8333, 0.1837], ["N", 0.0, 0.0, 0.1837], ["N", 0.1667, 0.3333, 0.1837], ["N", 0.3333, 0.6667, 0.1837], ["N", 0.3333, 0.1667, 0.1837], ["N", 0.5, 0.5, 0.1837], ["N", 0.6667, 0.8333, 0.1837], ["N", 0.5, 0.0, 0.1837], ["N", 0.6667, 0.3333, 0.1837], ["N", 0.8333, 0.6667, 0.1837], ["N", 0.8333, 0.1667, 0.1837], ["Ga", 0.0, 0.5, 0.2264], ["Ga", 0.1667, 0.8333, 0.2264], ["Ga", 0.0, 0.0, 0.2264], ["Ga", 0.1667, 0.3333, 0.2264], ["Ga", 0.3333, 0.6667, 0.2264], ["Ga", 0.3333, 0.1667, 0.2264], ["Ga", 0.5, 0.5, 0.2264], ["Ga", 0.6667, 0.8333, 0.2264], ["Ga", 0.5, 0.0, 0.2264], ["Ga", 0.6667, 0.3333, 0.2264], ["Ga", 0.8333, 0.6667, 0.2264], ["Ga", 0.8333, 0.1667, 0.2264], ["N", 0.1667, 0.6667, 0.2403], ["N", 0.3333, 1.0, 0.2403], ["N", 0.1667, 0.1667, 0.2403], ["N", 0.3333, 0.5, 0.2403], ["N", 0.5, 0.8333, 0.2403], ["N", 0.5, 0.3333, 0.2403], ["N", 0.6667, 0.6667, 0.2403], ["N", 0.8333, 1.0, 0.2403], ["N", 0.6667, 0.1667, 0.2403], ["N", 0.8333, 0.5, 0.2403], ["N", 0.0, 0.8333, 0.2403], ["N", 1.0, 0.3333, 0.2403], ["H", 0.3333, 1.0, 0.2626], ["H", 0.1667, 0.1667, 0.2626], ["H", 0.3333, 0.5, 0.2626], ["H", 0.5, 0.8333, 0.2626], ["H", 0.6667, 0.6667, 0.2626], ["H", 0.6667, 0.1667, 0.2626], ["H", 0.8333, 0.5, 0.2626], ["H", 0.0, 0.8333, 0.2626], ["H", 1.0, 0.3333, 0.2626], ["O", 0.4489, 0.2112, 0.8624], ["Ti", 0.2923, 0.2661, 0.661], ["Ti", 0.4299, 0.6501, 0.864], ["Ti", 0.429, 0.3543, 0.8776], ["Sm", 0.4052, 0.5714, 0.691], ["O", 0.1634, 0.825, 0.6548], ["O", 0.5731, 0.95, 0.791], ["O", 0.3432, 0.8854, 0.8861], ["O", 0.1027, 0.666, 0.9085], ["O", 0.2381, 0.5081, 0.7711], ["O", 0.0459, 0.9375, 0.7309], ["Sm", 0.4064, 0.2238, 0.7335], ["O", 0.035, 0.5298, 0.8533], ["O", 0.0179, 0.3262, 0.9122], ["Ti", 0.9305, 0.9752, 0.7511], ["Sm", 0.0878, 0.9808, 0.8684], ["Sm", 0.871, 0.5863, 0.8728], ["O", 0.5018, 0.0017, 0.6491], ["O", 0.8539, 0.7964, 0.7766], ["Ti", 0.6981, 0.4333, 0.801], ["O", 0.1533, 0.6977, 0.7021], ["O", 0.316, 0.7128, 0.9589], ["O", 0.6577, 0.3301, 0.9587], ["O", 0.8887, 0.8725, 0.8403], ["O", 0.8498, 0.3927, 0.7916], ["Sm", 0.3662, 0.8487, 0.6814], ["O", 0.019, 0.4997, 0.6523], ["O", 0.8661, 0.7511, 0.9052], ["O", 0.5071, 0.6603, 0.7863], ["O", 0.5063, 0.4093, 0.799], ["O", 0.0731, 0.779, 0.8589], ["Ti", 0.1986, 0.5887, 0.7341], ["O", 0.0382, 0.5429, 0.7516], ["Sm", 0.3818, 0.1933, 0.814], ["O", 0.5993, 0.3116, 0.7098], ["O", 0.7046, 0.1513, 0.754], ["O", 0.67, 0.3512, 0.6482], ["O", 0.5429, 0.8338, 0.8428], ["O", 0.8336, 0.176, 0.6518], ["O", 0.2981, 0.2745, 0.9058], ["Sm", 0.6551, 0.6604, 0.9286], ["O", 0.5025, 0.5103, 0.9599], ["Ti", 0.763, 0.0774, 0.7254], ["Sm", 0.4666, 0.9527, 0.749], ["Sm", 0.65, 0.1825, 0.6751], ["O", 0.6158, 0.6328, 0.7037], ["O", 0.301, 0.6576, 0.831], ["O", 0.9508, 0.1143, 0.721], ["Ti", 0.3726, 0.4587, 0.7783], ["O", 0.1897, 0.1737, 0.8405], ["O", 0.1103, 0.8083, 0.962], ["Ti", 0.9346, 0.789, 0.8101], ["Ti", 0.985, 0.8346, 0.939], ["O", 0.0617, 0.7234, 0.8002], ["O", 0.7435, 0.8993, 0.7405], ["Sm", 0.8198, 0.4016, 0.7399], ["O", 0.0665, 0.067, 0.6553], ["O", 0.2631, 0.2245, 0.6987], ["O", 0.3409, 0.1469, 0.6472], ["O", 0.2885, 0.6048, 0.8889], ["Sm", 0.6819, 0.5059, 0.6799], ["Ti", 0.1847, 0.7078, 0.8737], ["Sm", 0.52, 0.0467, 0.86], ["Ti", 0.4524, 0.776, 0.8048], ["O", 0.3604, 0.0621, 0.7702], ["O", 0.1868, 0.3475, 0.6492], ["O", 0.9994, 0.4856, 0.9601], ["O", 0.3524, 0.0169, 0.7092], ["O", 0.5784, 0.4525, 0.902], ["O", 0.8247, 0.6887, 0.96], ["O", 0.4204, 0.4849, 0.854], ["Sm", 0.013, 0.2636, 0.6829], ["O", 0.3811, 0.6852, 0.6539], ["O", 0.9355, 0.0834, 0.7842], ["O", 0.5981, 0.9937, 0.7054], ["O", 0.134, 0.9619, 0.9147], ["O", 0.711, 0.4955, 0.7626], ["O", 0.7506, 0.1164, 0.8482], ["Sm", 0.0878, 0.5348, 0.8027], ["O", 0.9796, 0.9831, 0.9581], ["O", 0.8709, 0.6652, 0.653], ["O", 0.7976, 0.5863, 0.8259], ["O", 0.8336, 0.2552, 0.7057], ["Sm", 0.2931, 0.8982, 0.9341], ["O", 0.3435, 0.9654, 0.8261], ["Ti", 0.6517, 0.9902, 0.9424], ["O", 0.6554, 0.8363, 0.9571], ["Sm", 0.9461, 0.3071, 0.8679], ["O", 0.874, 0.5428, 0.7013], ["O", 0.3206, 0.1172, 0.9599], ["O", 0.1099, 0.9694, 0.8025], ["Sm", 0.1851, 0.5255, 0.9335], ["O", 0.2416, 0.2608, 0.7842], ["Sm", 0.084, 0.17, 0.927], ["Ti", 0.0915, 0.1832, 0.8088], ["O", 0.4624, 0.4464, 0.6541], ["O", 0.3094, 0.7855, 0.7779], ["O", 0.1809, 0.4574, 0.7082], ["Sm", 0.1481, 0.9752, 0.6897], ["O", 0.1836, 0.3437, 0.9589], ["O", 0.6081, 0.2419, 0.8134], ["O", 0.5863, 0.7255, 0.8889], ["O", 0.4316, 0.4519, 0.7429], ["Sm", 0.7684, 0.1656, 0.8011], ["Sm", 0.8327, 0.3383, 0.934], ["Sm", 0.4641, 0.3163, 0.9421], ["O", 0.389, 0.7297, 0.7212], ["Sm", 0.7523, 0.9262, 0.8683], ["O", 0.9614, 0.0731, 0.8861], ["Sm", 0.6565, 0.6652, 0.7507], ["Ti", 0.0122, 0.631, 0.6745], ["O", 0.0276, 0.3009, 0.8201], ["Ti", 0.2304, 0.8942, 0.7953], ["O", 0.5058, 0.0003, 0.9585], ["O", 0.8064, 0.145, 0.9585], ["O", 0.8071, 0.3757, 0.8887], ["O", 0.6514, 0.0173, 0.9042]]}, "structure_after_r2scan": {"lattice_angstrom": [[9.567, 5.524, 0.0], [-9.567, 5.524, 0.0], [0.0, 0.0, 45.887]], "sites_fractional": [["Ga", 0.0054, 0.5002, 0.6119], ["Ga", 0.1715, 0.8348, 0.6119], ["Ga", 0.0169, 0.0123, 0.6153], ["Ga", 0.1699, 0.3407, 0.6087], ["Ga", 0.34, 0.6674, 0.6132], ["Ga", 0.3448, 0.1623, 0.6075], ["Ga", 0.4932, 0.4892, 0.6126], ["Ga", 0.6716, 0.8342, 0.6055], ["Ga", 0.5043, 0.0013, 0.6086], ["Ga", 0.6741, 0.34, 0.6084], ["Ga", 0.8474, 0.6722, 0.6123], ["Ga", 0.832, 0.1681, 0.6123], ["N", 0.1736, 0.6677, 0.5981], ["N", 0.3349, 0.9941, 0.5951], ["N", 0.1769, 0.1736, 0.5972], ["N", 0.3393, 0.5048, 0.5966], ["N", 0.5051, 0.8324, 0.5965], ["N", 0.5043, 0.3353, 0.5954], ["N", 0.6689, 0.6622, 0.6006], ["N", 0.8423, 0.0019, 0.5993], ["N", 0.6702, 0.1696, 0.5958], ["N", 0.8445, 0.5077, 0.5964], ["N", 0.0071, 0.8431, 0.5983], ["N", 0.0002, 0.3329, 0.5969], ["Ga", 0.1676, 0.6668, 0.5557], ["Ga", 0.3326, 0.9984, 0.5537], ["Ga", 0.1674, 0.1672, 0.5549], ["Ga", 0.3344, 0.5014, 0.5547], ["Ga", 0.4987, 0.8325, 0.5541], ["Ga", 0.5004, 0.3338, 0.5539], ["Ga", 0.6668, 0.6638, 0.5553], ["Ga", 0.837, 0.0025, 0.5552], ["Ga", 0.6673, 0.1672, 0.5543], ["Ga", 0.8357, 0.5014, 0.5546], ["Ga", 0.0016, 0.8356, 0.5557], ["Ga", 0.9995, 0.3339, 0.5548], ["N", 0.0, 0.5, 0.5409], ["N", 0.1667, 0.8333, 0.5409], ["N", 0.0, 0.0, 0.5409], ["N", 0.1667, 0.3333, 0.5409], ["N", 0.3333, 0.6667, 0.5409], ["N", 0.3333, 0.1667, 0.5409], ["N", 0.5, 0.5, 0.5409], ["N", 0.6667, 0.8333, 0.5409], ["N", 0.5, 0.0, 0.5409], ["N", 0.6667, 0.3333, 0.5409], ["N", 0.8333, 0.6667, 0.5409], ["N", 0.8333, 0.1667, 0.5409], ["Ga", 0.0, 0.5, 0.4982], ["Ga", 0.1667, 0.8333, 0.4982], ["Ga", 0.0, 0.0, 0.4982], ["Ga", 0.1667, 0.3333, 0.4982], ["Ga", 0.3333, 0.6667, 0.4982], ["Ga", 0.3333, 0.1667, 0.4982], ["Ga", 0.5, 0.5, 0.4982], ["Ga", 0.6667, 0.8333, 0.4982], ["Ga", 0.5, 0.0, 0.4982], ["Ga", 0.6667, 0.3333, 0.4982], ["Ga", 0.8333, 0.6667, 0.4982], ["Ga", 0.8333, 0.1667, 0.4982], ["N", 0.1667, 0.6667, 0.4843], ["N", 0.3333, 1.0, 0.4843], ["N", 0.1667, 0.1667, 0.4843], ["N", 0.3333, 0.5, 0.4843], ["N", 0.5, 0.8333, 0.4843], ["N", 0.5, 0.3333, 0.4843], ["N", 0.6667, 0.6667, 0.4843], ["N", 0.8333, 1.0, 0.4843], ["N", 0.6667, 0.1667, 0.4843], ["N", 0.8333, 0.5, 0.4843], ["N", 0.0, 0.8333, 0.4843], ["N", 1.0, 0.3333, 0.4843], ["Ga", 0.1667, 0.6667, 0.4416], ["Ga", 0.3333, 1.0, 0.4416], ["Ga", 0.1667, 0.1667, 0.4416], ["Ga", 0.3333, 0.5, 0.4416], ["Ga", 0.5, 0.8333, 0.4416], ["Ga", 0.5, 0.3333, 0.4416], ["Ga", 0.6667, 0.6667, 0.4416], ["Ga", 0.8333, 1.0, 0.4416], ["Ga", 0.6667, 0.1667, 0.4416], ["Ga", 0.8333, 0.5, 0.4416], ["Ga", 0.0, 0.8333, 0.4416], ["Ga", 1.0, 0.3333, 0.4416], ["N", 0.0, 0.5, 0.4277], ["N", 0.1667, 0.8333, 0.4277], ["N", 0.0, 0.0, 0.4277], ["N", 0.1667, 0.3333, 0.4277], ["N", 0.3333, 0.6667, 0.4277], ["N", 0.3333, 0.1667, 0.4277], ["N", 0.5, 0.5, 0.4277], ["N", 0.6667, 0.8333, 0.4277], ["N", 0.5, 0.0, 0.4277], ["N", 0.6667, 0.3333, 0.4277], ["N", 0.8333, 0.6667, 0.4277], ["N", 0.8333, 0.1667, 0.4277], ["Ga", 0.0, 0.5, 0.385], ["Ga", 0.1667, 0.8333, 0.385], ["Ga", 0.0, 0.0, 0.385], ["Ga", 0.1667, 0.3333, 0.385], ["Ga", 0.3333, 0.6667, 0.385], ["Ga", 0.3333, 0.1667, 0.385], ["Ga", 0.5, 0.5, 0.385], ["Ga", 0.6667, 0.8333, 0.385], ["Ga", 0.5, 0.0, 0.385], ["Ga", 0.6667, 0.3333, 0.385], ["Ga", 0.8333, 0.6667, 0.385], ["Ga", 0.8333, 0.1667, 0.385], ["N", 0.1667, 0.6667, 0.3711], ["N", 0.3333, 1.0, 0.3711], ["N", 0.1667, 0.1667, 0.3711], ["N", 0.3333, 0.5, 0.3711], ["N", 0.5, 0.8333, 0.3711], ["N", 0.5, 0.3333, 0.3711], ["N", 0.6667, 0.6667, 0.3711], ["N", 0.8333, 1.0, 0.3711], ["N", 0.6667, 0.1667, 0.3711], ["N", 0.8333, 0.5, 0.3711], ["N", 0.0, 0.8333, 0.3711], ["N", 1.0, 0.3333, 0.3711], ["H", 0.3333, 1.0, 0.3489], ["H", 0.1667, 0.1667, 0.3489], ["H", 0.3333, 0.5, 0.3489], ["H", 0.5, 0.8333, 0.3489], ["H", 0.6667, 0.6667, 0.3489], ["H", 0.6667, 0.1667, 0.3489], ["H", 0.8333, 0.5, 0.3489], ["H", 0.0, 0.8333, 0.3489], ["H", 1.0, 0.3333, 0.3489], ["Ga", 0.9966, 0.498, 0.0007], ["Ga", 0.1532, 0.824, 0.0022], ["Ga", 0.9917, 0.9932, 0.0007], ["Ga", 0.167, 0.3329, 0.0001], ["Ga", 0.3295, 0.675, 0.999], ["Ga", 0.32, 0.1492, 0.0007], ["Ga", 0.4929, 0.5036, 0.0019], ["Ga", 0.6625, 0.8308, 0.0003], ["Ga", 0.4967, 0.9993, 0.0016], ["Ga", 0.6583, 0.3321, 0.9998], ["Ga", 0.8279, 0.6635, 0.0002], ["Ga", 0.8296, 0.1651, 0.0013], ["N", 0.1603, 0.6631, 0.0152], ["N", 0.3265, 0.9886, 0.015], ["N", 0.1593, 0.1609, 0.014], ["N", 0.3274, 0.5055, 0.0143], ["N", 0.4993, 0.8341, 0.0144], ["N", 0.4878, 0.3284, 0.0133], ["N", 0.6633, 0.6668, 0.0146], ["N", 0.8279, 0.9977, 0.0141], ["N", 0.6631, 0.1675, 0.0143], ["N", 0.8275, 0.497, 0.0139], ["N", 0.9914, 0.8301, 0.0156], ["N", 0.9973, 0.3293, 0.014], ["Ga", 0.1663, 0.666, 0.0569], ["Ga", 0.3326, 0.9984, 0.0571], ["Ga", 0.1656, 0.1661, 0.0564], ["Ga", 0.3322, 0.5012, 0.0564], ["Ga", 0.4997, 0.8329, 0.0566], ["Ga", 0.4984, 0.3326, 0.0561], ["Ga", 0.6669, 0.6672, 0.0568], ["Ga", 0.8327, 0.9996, 0.0566], ["Ga", 0.6665, 0.1672, 0.0567], ["Ga", 0.8328, 0.4999, 0.0563], ["Ga", 0.9988, 0.833, 0.0572], ["Ga", 0.0001, 0.333, 0.0564], ["N", 0.0, 0.5, 0.0705], ["N", 0.1667, 0.8333, 0.0705], ["N", 0.0, 0.0, 0.0705], ["N", 0.1667, 0.3333, 0.0705], ["N", 0.3333, 0.6667, 0.0705], ["N", 0.3333, 0.1667, 0.0705], ["N", 0.5, 0.5, 0.0705], ["N", 0.6667, 0.8333, 0.0705], ["N", 0.5, 0.0, 0.0705], ["N", 0.6667, 0.3333, 0.0705], ["N", 0.8333, 0.6667, 0.0705], ["N", 0.8333, 0.1667, 0.0705], ["Ga", 0.0, 0.5, 0.1132], ["Ga", 0.1667, 0.8333, 0.1132], ["Ga", 0.0, 0.0, 0.1132], ["Ga", 0.1667, 0.3333, 0.1132], ["Ga", 0.3333, 0.6667, 0.1132], ["Ga", 0.3333, 0.1667, 0.1132], ["Ga", 0.5, 0.5, 0.1132], ["Ga", 0.6667, 0.8333, 0.1132], ["Ga", 0.5, 0.0, 0.1132], ["Ga", 0.6667, 0.3333, 0.1132], ["Ga", 0.8333, 0.6667, 0.1132], ["Ga", 0.8333, 0.1667, 0.1132], ["N", 0.1667, 0.6667, 0.1271], ["N", 0.3333, 1.0, 0.1271], ["N", 0.1667, 0.1667, 0.1271], ["N", 0.3333, 0.5, 0.1271], ["N", 0.5, 0.8333, 0.1271], ["N", 0.5, 0.3333, 0.1271], ["N", 0.6667, 0.6667, 0.1271], ["N", 0.8333, 1.0, 0.1271], ["N", 0.6667, 0.1667, 0.1271], ["N", 0.8333, 0.5, 0.1271], ["N", 0.0, 0.8333, 0.1271], ["N", 1.0, 0.3333, 0.1271], ["Ga", 0.1667, 0.6667, 0.1698], ["Ga", 0.3333, 1.0, 0.1698], ["Ga", 0.1667, 0.1667, 0.1698], ["Ga", 0.3333, 0.5, 0.1698], ["Ga", 0.5, 0.8333, 0.1698], ["Ga", 0.5, 0.3333, 0.1698], ["Ga", 0.6667, 0.6667, 0.1698], ["Ga", 0.8333, 1.0, 0.1698], ["Ga", 0.6667, 0.1667, 0.1698], ["Ga", 0.8333, 0.5, 0.1698], ["Ga", 0.0, 0.8333, 0.1698], ["Ga", 1.0, 0.3333, 0.1698], ["N", 0.0, 0.5, 0.1837], ["N", 0.1667, 0.8333, 0.1837], ["N", 0.0, 0.0, 0.1837], ["N", 0.1667, 0.3333, 0.1837], ["N", 0.3333, 0.6667, 0.1837], ["N", 0.3333, 0.1667, 0.1837], ["N", 0.5, 0.5, 0.1837], ["N", 0.6667, 0.8333, 0.1837], ["N", 0.5, 0.0, 0.1837], ["N", 0.6667, 0.3333, 0.1837], ["N", 0.8333, 0.6667, 0.1837], ["N", 0.8333, 0.1667, 0.1837], ["Ga", 0.0, 0.5, 0.2264], ["Ga", 0.1667, 0.8333, 0.2264], ["Ga", 0.0, 0.0, 0.2264], ["Ga", 0.1667, 0.3333, 0.2264], ["Ga", 0.3333, 0.6667, 0.2264], ["Ga", 0.3333, 0.1667, 0.2264], ["Ga", 0.5, 0.5, 0.2264], ["Ga", 0.6667, 0.8333, 0.2264], ["Ga", 0.5, 0.0, 0.2264], ["Ga", 0.6667, 0.3333, 0.2264], ["Ga", 0.8333, 0.6667, 0.2264], ["Ga", 0.8333, 0.1667, 0.2264], ["N", 0.1667, 0.6667, 0.2403], ["N", 0.3333, 1.0, 0.2403], ["N", 0.1667, 0.1667, 0.2403], ["N", 0.3333, 0.5, 0.2403], ["N", 0.5, 0.8333, 0.2403], ["N", 0.5, 0.3333, 0.2403], ["N", 0.6667, 0.6667, 0.2403], ["N", 0.8333, 1.0, 0.2403], ["N", 0.6667, 0.1667, 0.2403], ["N", 0.8333, 0.5, 0.2403], ["N", 0.0, 0.8333, 0.2403], ["N", 1.0, 0.3333, 0.2403], ["H", 0.3333, 1.0, 0.2626], ["H", 0.1667, 0.1667, 0.2626], ["H", 0.3333, 0.5, 0.2626], ["H", 0.5, 0.8333, 0.2626], ["H", 0.6667, 0.6667, 0.2626], ["H", 0.6667, 0.1667, 0.2626], ["H", 0.8333, 0.5, 0.2626], ["H", 0.0, 0.8333, 0.2626], ["H", 1.0, 0.3333, 0.2626], ["O", 0.4214, 0.2033, 0.8644], ["Ti", 0.2733, 0.2491, 0.6595], ["Ti", 0.4198, 0.6474, 0.8639], ["Ti", 0.4156, 0.3562, 0.8781], ["Sm", 0.3762, 0.5422, 0.6902], ["O", 0.1649, 0.8242, 0.6517], ["O", 0.555, 0.9554, 0.7936], ["O", 0.3404, 0.8802, 0.8857], ["O", 0.1046, 0.6681, 0.9103], ["O", 0.2173, 0.5035, 0.771], ["O", 0.0489, 0.9522, 0.7345], ["Sm", 0.399, 0.2358, 0.7347], ["O", 0.025, 0.5296, 0.8543], ["O", 0.0077, 0.3219, 0.9148], ["Ti", 0.9215, 0.9836, 0.7514], ["Sm", 0.0964, 0.9897, 0.8677], ["Sm", 0.8571, 0.5853, 0.8715], ["O", 0.4984, 0.9938, 0.6472], ["O", 0.8428, 0.806, 0.7763], ["Ti", 0.689, 0.4371, 0.7996], ["O", 0.1406, 0.7354, 0.7013], ["O", 0.3206, 0.7167, 0.9605], ["O", 0.6423, 0.3292, 0.96], ["O", 0.88, 0.8621, 0.8424], ["O", 0.8368, 0.3979, 0.7904], ["Sm", 0.3617, 0.8396, 0.6797], ["O", 0.0192, 0.5015, 0.6523], ["O", 0.862, 0.7515, 0.906], ["O", 0.4853, 0.6614, 0.7867], ["O", 0.4935, 0.4158, 0.7956], ["O", 0.0702, 0.7773, 0.8603], ["Ti", 0.1884, 0.5885, 0.7372], ["O", 0.0328, 0.5688, 0.752], ["Sm", 0.3678, 0.1994, 0.8143], ["O", 0.5929, 0.3274, 0.7092], ["O", 0.6869, 0.1472, 0.7527], ["O", 0.6754, 0.3628, 0.6468], ["O", 0.5349, 0.8285, 0.8431], ["O", 0.8181, 0.1698, 0.651], ["O", 0.282, 0.283, 0.9055], ["Sm", 0.65, 0.662, 0.9297], ["O", 0.4946, 0.5186, 0.9622], ["Ti", 0.7488, 0.0762, 0.7241], ["Sm", 0.4526, 0.9482, 0.7486], ["Sm", 0.6225, 0.1814, 0.675], ["O", 0.5997, 0.6417, 0.7022], ["O", 0.2896, 0.6632, 0.8331], ["O", 0.94, 0.1165, 0.7214], ["Ti", 0.3602, 0.4621, 0.7778], ["O", 0.1785, 0.194, 0.8404], ["O", 0.1077, 0.8037, 0.9629], ["Ti", 0.9229, 0.7959, 0.8095], ["Ti", 0.9825, 0.8277, 0.9396], ["O", 0.0474, 0.7335, 0.8006], ["O", 0.7317, 0.9055, 0.7408], ["Sm", 0.8143, 0.4069, 0.7385], ["O", 0.0738, 0.0697, 0.6543], ["O", 0.2594, 0.2421, 0.6977], ["O", 0.3524, 0.1501, 0.6477], ["O", 0.2746, 0.5906, 0.8882], ["Sm", 0.677, 0.5196, 0.6781], ["Ti", 0.1775, 0.704, 0.8742], ["Sm", 0.5171, 0.0553, 0.86], ["Ti", 0.4381, 0.7792, 0.8066], ["O", 0.3433, 0.0606, 0.7709], ["O", 0.1841, 0.3517, 0.6489], ["O", 0.0008, 0.4862, 0.9615], ["O", 0.3593, 0.0335, 0.7086], ["O", 0.5657, 0.4486, 0.9022], ["O", 0.8237, 0.6774, 0.9605], ["O", 0.418, 0.4868, 0.8526], ["Sm", 0.0007, 0.2642, 0.6817], ["O", 0.3702, 0.673, 0.6526], ["O", 0.921, 0.0829, 0.7849], ["O", 0.5856, 0.984, 0.7044], ["O", 0.1282, 0.9643, 0.9159], ["O", 0.696, 0.4958, 0.7611], ["O", 0.7446, 0.1129, 0.8485], ["Sm", 0.0761, 0.5433, 0.8036], ["O", 0.9681, 0.9677, 0.9602], ["O", 0.8771, 0.6802, 0.6521], ["O", 0.7848, 0.589, 0.8238], ["O", 0.8145, 0.2511, 0.7045], ["Sm", 0.2951, 0.896, 0.9344], ["O", 0.3277, 0.9689, 0.8271], ["Ti", 0.6532, 0.9949, 0.9441], ["O", 0.6564, 0.8412, 0.9588], ["Sm", 0.9455, 0.302, 0.8686], ["O", 0.8724, 0.5512, 0.6996], ["O", 0.309, 0.1079, 0.9617], ["O", 0.0995, 0.9799, 0.8052], ["Sm", 0.1898, 0.5211, 0.9345], ["O", 0.2288, 0.2646, 0.7827], ["Sm", 0.0665, 0.1576, 0.929], ["Ti", 0.0812, 0.1896, 0.8079], ["O", 0.4517, 0.4389, 0.6524], ["O", 0.2908, 0.7823, 0.7804], ["O", 0.1509, 0.4607, 0.7091], ["Sm", 0.1414, 0.9573, 0.6918], ["O", 0.1939, 0.3373, 0.9607], ["O", 0.5994, 0.2532, 0.8157], ["O", 0.5681, 0.722, 0.8904], ["O", 0.4115, 0.4596, 0.7414], ["Sm", 0.7623, 0.1678, 0.8006], ["Sm", 0.823, 0.3421, 0.9345], ["Sm", 0.4403, 0.3158, 0.9436], ["O", 0.3693, 0.7242, 0.7226], ["Sm", 0.7445, 0.9213, 0.8691], ["O", 0.9594, 0.0784, 0.8853], ["Sm", 0.6405, 0.6695, 0.7501], ["Ti", 0.0084, 0.6373, 0.6727], ["O", 0.0142, 0.3047, 0.8182], ["Ti", 0.2189, 0.9008, 0.7958], ["O", 0.5098, 0.0059, 0.9605], ["O", 0.8103, 0.1467, 0.9599], ["O", 0.7941, 0.3677, 0.8877], ["O", 0.6508, 0.0251, 0.9062]]}, "definitions": "The barrier for holes is the channel's valence edge less the insulator's, and that for electrons is the insulator's conduction edge less the channel's. By our own rule, the glass's valence edge passes over one filled level for every 20 anions, which in oxides usually puts it 0.2 to 0.7 eV under the highest, and with nitrogen can put it further. Its conduction edge passes over up to as many empty levels that are spread over fewer than ten atoms.", "run_times": ["r²SCAN and HSE06 on the channel's crystal in our DFT code (4 atoms): 11 s on 16 vCPUs (Intel Xeon).", "melt, quench and vibrations of the glass with PET-MAD, 6 runs (100 atoms): 1,470 to 1,981 s each on 4 vCPUs (AMD EPYC).", "r²SCAN relaxation of the glass in our DFT code, 6 runs (100 atoms): 334 to 703 s each on 16 vCPUs (Intel Xeon).", "levels of the glass in our DFT code, once with HSE06 and twice with dielectric-dependent PBE0, 6 runs (100 atoms): 313 to 449 s each on 16 vCPUs (AMD EPYC, Intel Xeon).", "melt and quench of the insulator on the channel with PET-MAD, 10 runs (285 atoms): 716 to 1,649 s each on 16 vCPUs (AMD EPYC, Intel Xeon).", "r²SCAN relaxation of the stack in our DFT code, 10 runs (375 atoms): 560 to 1,437 s each on 16 vCPUs (AMD EPYC, Intel Xeon)."]}